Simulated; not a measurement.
{"formula": "Au2Sb", "space_group": "Cmcm", "property": "optical response and colour of a metal", "method": {"name": "r²SCAN", "program": "dft", "known_error": "In our tests on 21 metals, its reflectance near 633 nm missed the measured one by 4 percentage points in the median, but by 19 to 28 in copper, TiN and AuAl₂, and in an earlier test by 38 in VN."}, "notes": ["The spectrum is that of independent particles, without local fields or spin–orbit coupling. The free electrons' damping isn't calculated, but taken as 0.1 eV. The transitions between bands are smeared by 0.1 eV, and their lifetimes, which would smooth peaks and dips, are left out.", "A reflectance is a flat surface's at normal incidence, and the colour is that of its mirror reflection in daylight. They and ε are means over polarisations. The film is free-standing and has that mean ε, and the sunlight is AM1.5G. The sphere is far smaller than the wavelength, and a value for a range is a mean over photon energy.", "r²SCAN puts the filled d bands of Au too high, so any transitions from them begin too low, in a true metal by some tenths of an eV.", "The lowest plasmon is taken as the first energy at which ε₁ rises through zero with an ε₂ under 2, or under 5 if that zero is sharp. The strongest peak of energy loss can lie far higher. Over 8 eV ε₁ often grazes zero, so the plasmon can be many eV wide, and another zero could have counted. Its energy hasn't been tested against measurement."], "structure": {"cell": {"a": 4.039, "b": 11.746, "c": 5.569}, "sites": [["Au", "4c", 0, -0.0044, 0.25], ["Au", "4c", 0, 0.66, 0.25], ["Sb", "4c", 0, 0.334, 0.25]], "relaxed_in": "r²SCAN", "starting_structure": "a calculated one from the Alexandria database"}, "values": {"unscreened_plasma_energy_of_free_electrons_eV": 7.33, "least_unscreened_plasma_energy_over_polarisations_eV": 6.91, "polarisation_of_plasmon_and_onset": "along a", "lowest_plasmon_eV": 9.46, "interband_onset_eV": null, "reflectance_percent": {"450 nm": 78, "550 nm": 79, "633 nm": 81, "650 nm": 81}, "permittivity_at_633_nm": {"ε1": -27, "ε2": 22}, "interband_ε2": {"0.5 eV": 131, "0.75 eV": 85, "1 eV": 54, "1.25 eV": 42, "1.5 eV": 36, "2 eV": 20, "3 eV": 8.2, "5 eV": 4.1}, "plasmonic_quality_−ε1/ε2_at_633_nm": 1.3, "colour_CIELAB": {"L*": 92, "a*": 0, "b*": 2, "C*": 2}, "sunlight_absorbed_by_an_opaque_piece_percent": 19, "daylight_through_a_10_nm_film_percent": 17, "width_of_hyperbolic_range_eV": 0.0, "absorption_of_a_small_sphere_in_water_um2_per_um3": {"400 to 700 nm": 9.5, "700 to 1350 nm": 2.0}, "mean_interband_ε2_from_800_to_2500_nm": 65}, "ground_state": {"method": "r²SCAN", "program": "dft", "energy_above_hull_meV_per_atom": 46, "magnetic_order": "none"}, "notes_on_the_results": {"notes": ["The free electrons' plasma energy is 7.33 eV (7.9 along a, 6.9 along b and 7.1 along c). The plasmon is given for light polarised along a, where the crystal conducts best. With the transitions between bands, the lowest plasmon lies at 9.46 eV, where that polarisation's ε₁ rises through zero and ε₂, with the free electrons' part, is 1.6.", "For light polarised along a, the ε₂ of the transitions between bands is already over 1 at 0.3 eV, the lowest energy that is looked at, so no onset is given. A clear window, in which it stays under 1 just above the plasmon, is looked for only where the plasmon lies under 5 eV.", "At 633 nm, depending on the polarisation, it reflects 82% along a, 79% along b and 81% along c, a contrast of 2 points by the unrounded values.", "The absorption of a small sphere of it in water has no strong, clear peak between 0.5 and 5 eV, but rises to 126 μm² per μm³ by 5 eV. The sphere's plasmon needs ε₁ near −3.5 and a small ε₂.", "The remaining notes are on the crystal's structure and ground state.", "Another structure of this formula, one from Alexandria in space group Pnma, lies 6 meV per atom below the crystal."]}, "run_times": {"this_property": ["r²SCAN single point with independent-particle optics (6 atoms, 480 k-points, 240-point k-mesh for the optics, 94 bands, k·p interpolation between the k-points): 2.1 min on 4 vCPUs (Intel Xeon)."]}}